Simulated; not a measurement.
{"formula": "Ac2NBr3", "space_group": "Ibam", "property": "relaxed structure and formation energy", "method": {"name": "r²SCAN+rVV10", "program": "dft", "known_error": "On compounds with a large volume per atom in our tests, it missed measured formation enthalpies by 0.06 eV per atom and volumes by 1.7% on average."}, "notes": ["A learned potential took the relaxation's first steps, and DFT finished it. No distortion of lower symmetry was looked for, except any that an order of spins or orbitals brings, so the crystal may be unstable against one.", "The values with spin–orbit coupling rest on a further run, with no atom moved. All the others leave it out.", "The hull is built from a list of measured and predicted phases of these elements, in the same method. Most of those were relaxed by a learned potential and then loosely by DFT, which in a few left the potential's cell as it was.", "A label such as Br1 counts that element's sites, in the structure's order.", "The formation energy is relative to fcc Ac, N₂ molecules and solid Br₂.", "Actinium has no stable isotope, so this crystal is radioactive.", "The gap of a halide in r²SCAN+rVV10 is typically 25 to 35% too narrow, by our tests."], "caution": "Some of these results are doubtful; see the notes after them.", "structure": {"cell": {"a": 7.407, "b": 14.702, "c": 6.514}, "sites": [["Ac", "8j", 0.1712, 0.0915, 0], ["N", "4a", 0, 0, 0.25], ["Br", "4b", 0.5, 0, 0.25], ["Br", "8j", 0.2017, 0.807, 0]], "relaxed_in": "r²SCAN+rVV10", "before_relaxation": {"source": "a guess, made by putting other elements into another crystal's structure, and relaxing or resizing it with learned potentials", "space_group": "Ibam", "cell": {"a": 7.384, "b": 14.751, "c": 6.511}, "sites": [["Ac", "8j", 0.1707, 0.0906, 0], ["N", "4a", 0, 0, 0.25], ["Br", "4b", 0.5, 0, 0.25], ["Br", "8j", 0.2048, 0.8095, 0]]}}, "values": {"formation_energy_eV_per_atom": -2.221, "energy_above_hull_meV_per_atom": 0, "cohesive_energy_eV_per_atom": 5.04, "band_gap_eV": 3.57, "gap_is_direct": true, "least_direct_gap_eV": 3.57, "density_g_per_cm3": 6.63, "volume_Å3_per_atom": 29.56, "magnetic_order": "none", "formation_energy_with_spin_orbit_eV_per_atom": -2.211, "band_gap_with_spin_orbit_eV": 3.52, "least_direct_gap_with_spin_orbit_eV": 3.52, "dimensions_of_bonding": 3, "is_polar": false, "nearest_neighbours_Å": {"Ac–N": 2.46, "Ac–Br": 3.14}, "neighbours": {"Ac": "2 N at 2.46 Å (83° apart) and 6 Br at 3.14 to 3.59 Å [1 more Br at 4.19 Å]", "N": "4 Ac at 2.46 Å", "Br1": "4 Ac at 3.22 Å", "Br2": "4 Ac (1 at 3.14, 1 at 3.30 and 2 at 3.59 Å)"}, "shortest_distances_of_other_pairs_Å": {"Ac–Ac": 3.7}, "lowest_mixture_of_other_formulas": [{"formula": "AcBr3", "space_group": "P6_3/m", "share_of_atoms": 0.667, "formation_energy_eV_per_atom": -2.394, "structure_is_from": "the Materials Project"}, {"formula": "AcN", "space_group": "Fm-3m", "share_of_atoms": 0.333, "formation_energy_eV_per_atom": -1.354, "structure_is_by_analogy": true}], "energy_above_that_mixture_meV_per_atom": -174}, "notes_on_the_results": {"notes": ["Through its 2 N and 6 Br, Ac shares faces with 2 Ac, edges with 6 Ac, and corners with 6 Ac.", "Learned potentials relaxed some other structures of this formula and put them higher, and DFT didn't calculate them, so one may still be lower. The nearest is in space group P-1, and is estimated to lie about 50 meV per atom higher.", "The relaxed crystal is itself among the listed phases, one built by analogy with a form of La₂NCl₃.", "No moments survive from a start with parallel spins.", "The band gap is direct, at Γ."]}, "run_times": {"relaxation_and_ground_state": ["The learned potential PET-MAD, first guess at the structure, which DFT may not use (12 atoms): 17 s on 4 vCPUs (Intel Xeon).", "r²SCAN+rVV10 single point, 3 runs (12 atoms): from 27 s (16 k-points) to 75 s (32 k-points, spin-polarised) on 4 vCPUs (AMD EPYC), summing to 2.4 min.", "r²SCAN+rVV10 relaxation (12 atoms, 32 k-points, 7 steps): 71 s on 16 vCPUs (AMD EPYC).", "r²SCAN+rVV10 single point with band energies (12 atoms, 32 k-points, bands at 60 k-points): 16 s on 16 vCPUs (AMD EPYC).", "r²SCAN+rVV10 single point with band energies (12 atoms, 32 k-points, bands at 4 k-points): 26 s on 4 vCPUs (AMD EPYC).", "r²SCAN+rVV10+SOC single point with band energies (12 atoms, 16 k-points, bands at 10 k-points): 50 s on 16 vCPUs (AMD EPYC).", "Together these used 49 vCPU-minutes."]}}